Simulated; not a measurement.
{"material": "amorphous As₂₃Se₆₁Te₁₆", "nominal_atomic_percent": {"As": 23.0, "Se": 61.0, "Te": 16.0}, "how_its_cells_were_made": "A learned potential (a NEP) cooled 6 melts of about 100 atoms (starting temperature 1200 K) at 0.7 K/ps, under 0.3 GPa, and another, PET-MAD, annealed them. VASP, in r²SCAN+rVV10 without spin, then relaxed each glass's atoms and volume at 0 K. The melts were cooled under a load, which was chosen to bring six trial glasses near their measured densities. So fast a quench leaves more disorder than a real glass has, and the composition may really crystallise or unmix.", "cell": "Number 1 of 6. One cell's values scatter about the glass's.", "atoms_in_the_cell": {"As": 22, "Se": 60, "Te": 16}, "structure": {"method": "A learned potential's quench, last relaxed in r²SCAN+rVV10 by our DFT code.", "cubic_cell_side_angstrom": 14.457, "positions_angstrom": {"As": [[12.25, 7.27, 0.65], [4.96, 7.6, 12.15], [4.27, 5.16, 9.74], [12.26, 1.06, 2.44], [7.43, 5.92, 4.89], [2.34, 14.32, 9.09], [3.52, 13.05, 0.51], [9.94, 10.67, 8.76], [7.99, 4.76, 9.18], [7.49, 13.46, 8.01], [12.78, 1.73, 11.07], [0.92, 5.87, 0.82], [6.65, 1.73, 1.58], [13.13, 9.45, 7.66], [5.74, 1.79, 9.05], [0.0, 11.15, 10.48], [13.1, 10.86, 3.08], [10.49, 10.77, 0.21], [5.32, 2.91, 4.91], [4.45, 5.4, 2.58], [2.35, 9.93, 12.17], [0.39, 13.23, 1.83]], "Se": [[7.65, 8.28, 5.52], [11.28, 2.54, 12.83], [10.94, 7.87, 13.14], [3.92, 1.41, 6.16], [3.59, 12.46, 8.02], [9.5, 6.01, 13.33], [1.7, 10.56, 5.45], [12.18, 3.08, 9.25], [6.33, 13.76, 1.71], [6.77, 6.1, 2.59], [8.22, 2.39, 3.23], [1.88, 9.69, 9.87], [6.01, 7.46, 14.36], [14.15, 0.88, 0.86], [11.82, 8.88, 3.66], [0.63, 0.33, 7.49], [3.22, 7.58, 2.87], [13.38, 5.39, 14.08], [10.83, 12.43, 11.54], [8.07, 10.71, 14.23], [0.65, 2.14, 11.56], [9.67, 14.38, 8.54], [5.55, 5.31, 11.8], [7.81, 11.04, 7.67], [7.54, 2.73, 10.39], [4.59, 2.28, 2.68], [9.54, 3.32, 1.42], [5.8, 10.41, 2.9], [9.38, 14.21, 10.86], [14.01, 11.58, 5.22], [1.52, 6.6, 7.49], [3.11, 12.43, 5.74], [10.86, 9.68, 6.75], [2.42, 4.45, 13.96], [12.6, 8.67, 9.84], [10.1, 4.33, 11.81], [0.57, 9.58, 2.39], [13.99, 1.39, 4.03], [7.07, 8.47, 10.0], [1.27, 12.37, 14.24], [5.49, 14.43, 10.67], [2.62, 7.63, 12.88], [2.62, 13.68, 2.66], [4.05, 5.0, 4.93], [1.13, 13.28, 10.89], [4.61, 10.81, 12.45], [13.6, 11.76, 8.35], [0.11, 4.99, 8.35], [10.61, 0.79, 5.11], [0.58, 7.26, 5.34], [9.43, 8.74, 10.16], [1.05, 4.24, 2.6], [5.92, 4.97, 7.94], [3.75, 2.85, 9.95], [12.53, 1.75, 5.93], [9.73, 5.79, 4.27], [11.67, 3.39, 2.29], [3.32, 0.8, 13.94], [9.3, 3.76, 7.42], [10.74, 13.05, 0.92]], "Te": [[5.43, 9.39, 5.13], [10.59, 5.86, 6.75], [1.62, 2.52, 6.6], [10.94, 12.65, 5.61], [4.31, 9.0, 1.1], [6.06, 10.79, 10.27], [1.31, 4.6, 11.67], [7.07, 14.15, 5.53], [12.35, 5.75, 9.67], [7.23, 13.1, 13.8], [12.25, 13.57, 13.34], [8.69, 12.24, 4.1], [5.53, 1.3, 12.86], [13.91, 5.28, 4.3], [9.67, 9.6, 2.45], [13.96, 9.24, 0.1]]}}, "density": {"method": "The volume that VASP's r²SCAN+rVV10 gave after the learned potential's quench.", "known_error": "It was about 4% under the measured density in 32 chalcogenide glasses and films.", "g_per_cm3": 4.63}, "thermal_conductivity": {"method": "Calculated by the harmonic theory of Allen and Feldman, in r²SCAN+rVV10 without spin, by our plane-wave PAW DFT code. That relaxed the cell's atoms again at its volume, to 0.003 eV/Å, and found its force constants by perturbation theory, at 300 eV and Γ. They were interpolated to 4×4×4 wavevectors, with the long-ranged forces of the Born charges. A mode's diffusivity sums its couplings to the others by the heat flux, and we gave that sum's delta function a Gaussian's standard deviation of 0.33 meV, which is four spacings of the lower half of the modes. The modes have Bose–Einstein statistics, and the structure is frozen at every temperature. Anharmonicity, the long free paths of sound waves, any electrons' heat and a film's interfaces are left out.", "known_error": "It usually reads low, and it failed its check on changes. For about 35 chalcogenide glasses and films at room temperature, it gave a median of about 0.75 of the measured value, and 0.6 to 1.15 for eight in ten. Most bulk selenides read about 0.7, as did Ge₂Sb₂Te₅, the best-measured film, while one laboratory's films and two Te-rich glasses mostly read high. It followed the changes among bulk Ge–Ga–Se glasses, but among like tellurides it did worse than assuming none. Other temperatures are unchecked, and many such glasses soften or crystallise below 600 K.", "at_300_k_w_per_m_k": 0.139, "along_x_y_and_z_at_300_k_w_per_m_k": [0.14, 0.122, 0.153], "by_temperature_w_per_m_k": {"100 K": 0.129, "150 K": 0.134, "200 K": 0.137, "250 K": 0.138, "300 K": 0.139, "400 K": 0.139, "500 K": 0.14, "600 K": 0.14}}, "dielectric_response": {"method": "Perturbation theory in r²SCAN+rVV10 by our DFT code, on one shifted k-point, with the ions' part from the harmonic modes at Γ. One soft mode can dominate that part in a cell.", "known_error": "These weren't checked against measurements, and defect levels in a quenched cell's gap can inflate them. In 99 chalcogenide cells the electronic constant was a median 6% above that of a method in VASP, and the static one 9%.", "electronic_dielectric_constant": 9.49, "static_dielectric_constant": 14.2, "mean_born_charges_e": {"As": 1.74, "Se": -0.84, "Te": 0.77}}, "run_times": ["r²SCAN+rVV10 relaxation, perturbation theory with a field and Allen–Feldman sums in our DFT code (98 atoms): 1,103 s on 16 vCPUs (AMD EPYC)."]}